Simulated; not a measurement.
{"formula": "Ca2Pt3Ga4Sn", "space_group": "P-4m2", "property": "optical response and colour of a metal", "method": {"name": "r²SCAN", "program": "dft", "known_error": "In our tests on 21 metals, its reflectance near 633 nm missed the measured one by 4 percentage points in the median, but by 19 to 28 in copper, TiN and AuAl₂, and in an earlier test by 38 in VN."}, "notes": ["The spectrum is that of independent particles, without local fields or spin–orbit coupling. The free electrons' damping isn't calculated, but taken as 0.1 eV. The transitions between bands are smeared by 0.1 eV, and their lifetimes, which would smooth peaks and dips, are left out.", "A reflectance is a flat surface's at normal incidence, and the colour is that of its mirror reflection in daylight. They and ε are means over polarisations. The film is free-standing and has that mean ε, and the sunlight is AM1.5G. The sphere is far smaller than the wavelength, and a value for a range is a mean over photon energy.", "The lowest plasmon is taken as the first energy at which ε₁ rises through zero with an ε₂ under 2, or under 5 if that zero is sharp. The strongest peak of energy loss can lie far higher. Over 8 eV ε₁ often grazes zero, so the plasmon can be many eV wide, and another zero could have counted. Its energy hasn't been tested against measurement."], "structure": {"cell": {"a": 4.221, "c": 11.014}, "sites": [["Ca", "2g", 0, 0.5, 0.2596], ["Pt", "1a", 0, 0, 0], ["Pt", "2g", 0, 0.5, 0.6264], ["Ga", "1c", 0.5, 0.5, 0.5], ["Ga", "1d", 0, 0, 0.5], ["Ga", "2g", 0, 0.5, 0.8492], ["Sn", "1b", 0.5, 0.5, 0]], "relaxed_in": "r²SCAN", "starting_structure": "a calculated one from the Alexandria database"}, "values": {"unscreened_plasma_energy_of_free_electrons_eV": 5.21, "least_unscreened_plasma_energy_over_polarisations_eV": 3.25, "polarisation_of_plasmon_and_onset": "across c", "lowest_plasmon_eV": 14.04, "interband_onset_eV": null, "reflectance_percent": {"450 nm": 51, "550 nm": 58, "633 nm": 60, "650 nm": 59}, "permittivity_at_633_nm": {"ε1": -6.9, "ε2": 17}, "interband_ε2": {"0.5 eV": 76, "0.75 eV": 42, "1 eV": 32, "1.25 eV": 26, "1.5 eV": 17, "2 eV": 16, "3 eV": 8.0, "5 eV": 6.2}, "plasmonic_quality_−ε1/ε2_at_633_nm": 0.42, "colour_CIELAB": {"L*": 81, "a*": -2, "b*": 6, "C*": 7}, "sunlight_absorbed_by_an_opaque_piece_percent": 35, "daylight_through_a_10_nm_film_percent": 30, "width_of_hyperbolic_range_eV": 0.0, "absorption_of_a_small_sphere_in_water_um2_per_um3": {"400 to 700 nm": 23, "700 to 1350 nm": 5.3}, "mean_interband_ε2_from_800_to_2500_nm": 35}, "ground_state": {"method": "r²SCAN", "program": "dft", "energy_above_hull_meV_per_atom": 56, "magnetic_order": "none"}, "notes_on_the_results": {"notes": ["The free electrons' plasma energy is 5.21 eV (5.9 across c and 3.2 along c). The plasmon is given for light polarised across c, where the crystal conducts best. That polarisation's ε₁ first rises through zero at 5.87 eV, but with an ε₂ of 4.9 that is too damped to count as a plasmon. With such a loss a zero counts only if its width is under a fifth of its energy, and this one's width is more than that energy. The lowest zero that is sharp, or has little loss, is the plasmon at 14.04 eV.", "Up to 8 eV, the mean ε₂ of the transitions between bands has a local peak of 10 at 3.5 eV. For light polarised across c, the ε₂ of the transitions between bands is already over 1 at 0.3 eV, the lowest energy that is looked at, so no onset is given. A clear window, in which it stays under 1 just above the plasmon, is looked for only where the plasmon lies under 5 eV.", "At 633 nm, depending on the polarisation, it reflects 57% across c and 66% along c, a contrast of 9 points.", "The absorption of a small sphere of it in water has no strong, clear peak between 0.5 and 5 eV, but rises to 76 μm² per μm³ by 5 eV. The sphere's plasmon needs ε₁ near −3.5 and a small ε₂.", "From 2.87 eV to 3.58 eV, ε₁ is negative for one polarisation and positive for another, and that is the widest of several such stretches. But to count as hyperbolic it has to be larger in size than ε₂ in both, and no such range is 0.05 eV wide. Within that stretch it comes nearest at 3.12 eV, where ε is −1.9 + 7.7i across c and 1.4 + 9.6i along c."]}, "run_times": {"this_property": ["r²SCAN single point with independent-particle optics (10 atoms, 300 k-points, 75-point k-mesh for the optics, 156 bands, k·p interpolation between the k-points): 87 s on 4 vCPUs (AMD EPYC)."]}}